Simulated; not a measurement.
{"formula": "InSbS3", "space_group": "C2/m", "property": "large polarons", "method": {"name": "r²SCAN+rVV10, by Fröhlich's model and Feynman's solution of it, from the band masses, the Born charges and the vibrations at Γ, with the response to a field in r²SCAN", "program": "dft", "known_error": "In our tests on six simple semiconductors and halides, the electrons' coupling lay within 20% of the value that follows from measurements in five (listed by Devreese, arXiv:cond-mat/0004497) and was half of it in CuCl (whose measured phonon we took from memory), and holes, edges of d or f bands and compounds of Pb, Bi or Po weren't tested."}, "notes": ["Spin–orbit coupling is left out. Where an edge is made of the levels of In or Sb, other than s levels, it can change that carrier's mass severalfold, and the other values change with the mass.", "Masses are in electron masses, at the polar phonons' energy from each band edge, and α is the Fröhlich coupling. The model leaves out short-range forces, which can trap a carrier whatever its α.", "Here k is in the reciprocal vectors of the cell that is given.", "The remaining notes are on the crystal's structure and ground state.", "The gap in r²SCAN+rVV10 is typically 20 to 30% too narrow, by our tests."], "caution": "Some of these results are doubtful; see the notes after them.", "structure": {"cell": {"a": 18.943, "b": 3.984, "c": 6.471, "beta": 93.37}, "sites": [["In", "4i", 0.1053, 0, 0.0679], ["Sb", "4i", 0.4043, 0, 0.4342], ["S", "4i", 0.0165, 0, 0.7559], ["S", "4i", 0.1734, 0, 0.4185], ["S", "4i", 0.3317, 0, 0.0951]], "relaxed_in": "r²SCAN+rVV10", "starting_structure": "a calculated one from the Alexandria database"}, "values": {"electron_frohlich_coupling": null, "electron_polaron_binding_meV": null, "electron_polaron_mass_m_e": null, "hole_frohlich_coupling": null, "hole_polaron_binding_meV": null, "hole_polaron_mass_m_e": null, "mean_longitudinal_polar_phonon_meV": null}, "ground_state": {"method": "r²SCAN+rVV10", "program": "dft", "energy_above_hull_meV_per_atom": 99, "magnetic_order": "none"}, "notes_on_the_results": {"notes": ["A vibration at Γ is imaginary, at 22i cm⁻¹, so the crystal would distort. That vibration's kinetic energy is 82% Sb and 14% In.", "ε∞ is 8.26. What follows is for the undistorted crystal, and leaves out any vibration that stays imaginary with the long wave's own field. By the others, 1/ε∞ − 1/ε₀, as a mean over directions, is 0.0869. The longitudinal polar modes that screen most lie between 9 and 39 meV. One mean stands for them only roughly. Of all this, only ε∞ counts as a value.", "Electrons, at a point near k = (0.71, 0, 0.04): the conductivity mass is 0.46, and α uses ⟨√m⟩² = 0.52. Summed over the polar modes, α is 1.50, and with a mean phonon of 24 meV the length √(ħ/2mω) is 17.3 Å. The polaron is bound by 37.3 meV, and its mass is 0.65. With the band's anisotropy, the coupling is taken to add to the polaron's mass as α = 1.83 would in a round band. By direction and band, the masses run from about 0.26 to 1.4 or more, so one mass stands for them only roughly. Another valley at the zone-boundary point k = (0, 0, 0.5), 0.14 eV further from the gap, is left out. None of these numbers for the electrons counts as a value, since the crystal would distort.", "Holes, at a point near k = (0, 0.26, 0.49): the conductivity mass is 0.80, and α uses ⟨√m⟩² = 0.95. Summed over the polar modes, α is 1.99, and with a mean phonon of 25 meV the length √(ħ/2mω) is 12.8 Å. The polaron is bound by 50.3 meV, and its mass is 1.3. With the band's anisotropy, the coupling is taken to add to the polaron's mass as α = 2.57 would in a round band. By direction and band, the masses run from about 0.42 to 3.4 or more, so one mass stands for them only roughly. Another valley at a point near k = (0, 0.05, 0), 0.15 eV further from the gap, is left out. None of these numbers for the holes counts as a value, since the crystal would distort.", "With so narrow a calculated gap, ε∞ and a light band's mass can be far off, and the polarons' values with them.", "The remaining notes are on the crystal's structure and ground state.", "The crystal lies 99 meV per atom above another structure of this formula, one from the Materials Project in space group Pnma."]}, "run_times": {"this_property": ["r²SCAN+rVV10 finite-difference Γ-point phonons with their ground state (10 atoms, 60 k-points): 35 s on 16 vCPUs (AMD EPYC).", "r²SCAN DFPT permittivity and Born charges with their ground state (10 atoms, 60 k-points, further k-points of its own for the field's response): 17 s on 16 vCPUs (AMD EPYC).", "r²SCAN+rVV10 single point with band energies, 2 runs (10 atoms, 36 k-points): 8 s (bands at 196 k-points) and 16 s (bands at 393 k-points) on 16 vCPUs (AMD EPYC).", "r²SCAN+rVV10 single point with band energies, 7 runs (10 atoms, 36 k-points): from 4 s to 9 s (both of those: bands at 5 k-points) on 4 vCPUs (AMD EPYC), summing to 45 s.", "Together these used 23 vCPU-minutes."]}}